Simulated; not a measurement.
{"property": "how strain changes a hop's barrier", "host": "α-Al2O3", "formula": "Al2O3", "defect": "an interstitial C", "symbol": "C_i", "method": "Plane-wave PAW DFT, in a supercell of 190 sites with one k-point away from Γ, Gaussian smearing of 0.01 eV and no symmetry, at 0 K and without vibrations, dispersion or spin–orbit coupling. The starts are the lowest form and the highest saddle of the lowest path for long-range travel that a search with elastic bands had found in r²SCAN, without strain and with an older build. r²SCAN relaxed the atoms to 0.005 eV/Å without strain, and to 0.01 at each strain of the series. The saddle, to twice those forces, came from a minimum-mode search that tested its curvature and order once but not its ends, and was mostly followed by relaxations across that mode and our own Newton steps along it. HSE06 and PBEsol each moved the atoms again, without strain. Each method has its own lattice and elastic constants, and its cutoff's middle is 570 eV in r²SCAN, 510 eV in HSE06 and 510 eV in PBEsol. Each relaxed cell was searched for lower electronic states. A strained one starts from the unstrained structure and magnetic order, so another form may come lower under strain. Dipoles come from the stress less the perfect supercell's, averaged over the defect's own symmetry. Charged formation energies have Kumagai and Oba's correction, with r²SCAN's static permittivity and its slope in the strain. Their dipoles take the band edge's own slope, in place of the program's estimated offset. A barrier is a plain difference of energies.", "known_error": "This kind missed its check against measurements. The main methods missed five measured migration volumes, all small, by 93% of their mean size on average. Only one was in a host with a gap, germanium, where r²SCAN has the right sign but over twice the size. No saddle's anisotropy was checked. A migration volume can depend on the supercell's size, mostly in oxides and Ge. In r²SCAN a larger supercell changed 13 of 77 migration volumes by over 10% and 0.5 Å³, with a median of 19% among those. Ten of them were among the 32 in oxides, and two among the five in Ge.", "definitions": "Strain and stress are positive in tension. The conventional cell's a lies along x and its b in the plane of x and y, and tensors are listed as xx, yy, zz, yz, xz and xy. The elastic dipole is minus the formation energy's slope in the strain, with the atoms' chemical potentials fixed. The relaxation volume is that energy's slope in the pressure, where 1 Å³ is 6.24 meV/GPa. It's the crystal's change of volume at a fixed number of sites. An atom's listed neighbours are only its nearest, and may leave out bonds that are over about a tenth longer. A charged defect's values depend on where its electrons go, and have the Fermi level tied to the valence band's top unless they name the conduction band. Where a strain splits either edge, dipoles and slopes take its mean. The barrier is the saddle's energy over the lowest form's, which needn't lie beside it, and leaves out the defect's formation. The migration dipole is the saddle's less the mean over the lowest form's orientations, and a positive migration volume means that pressure raises the barrier. Under biaxial strain the crystal is a film on the named plane with a free face, and under uniaxial stress a bar along the named direction with free sides, both by linear elasticity. Slopes are for the printed orientation under each equivalent plane or direction. The series takes at each sign the one that lowers the energy most, as if the defect could turn, and does so for the form and the saddle separately, so it gives the easiest copy of this hop, which needn't be enough for long-range travel. The barrier's slopes hold only while a strain splits the lowest form's orientations by less than kT.", "notes": ["This charge needn't be the stable one at a given Fermi level."], "host_crystal": {"space_group": "R-3c", "a_b_c_Å": {"r²SCAN": [4.759, 4.759, 12.996], "HSE06": [4.753, 4.753, 12.98], "PBEsol": [4.774, 4.774, 13.014]}, "volume_per_atom_Å3": {"r²SCAN": 8.5, "HSE06": 8.46, "PBEsol": 8.56}, "bulk_modulus_GPa": {"r²SCAN": 255, "HSE06": 258, "PBEsol": 242}, "elastic_constants_in_r²SCAN_GPa": {"C11": 499, "C12": 162, "C13": 119, "C14": 22, "C24": -22, "C33": 503, "C44": 150, "C56": 22, "C66": 168}, "band_gap_eV": {"r²SCAN": 7.15, "HSE06": 8.17, "PBEsol": 6.04}, "gap_under_pressure_meV_per_GPa": {"r²SCAN": 49.6, "HSE06": 51.3, "PBEsol": 49.4}}, "lowest_form": {"charge": -2, "net_spin_μB": 0, "structure_in_r²SCAN": {"point_group_within_0.1_Å": "1", "in_words": "One C has 1 O at 1.51 Å and 4 Al at 1.88 to 2.00 Å, and lies on a site of O, which in the perfect crystal has 4 neighbours at a mean 1.91 Å. One O lies between the sites, with 1 C at 1.51 Å and 2 Al at 1.74 to 1.83 Å. The host's other largest moves are Al by 0.39 Å and O by 0.31 Å.", "nearest_atoms_Å": ["O 0.37 0.55 -0.37", "C -0.37 -0.55 0.37", "Al 0.43 1.02 1.31", "Al 0.38 0.83 -2.17", "Al -2.08 -0.41 -0.39", "Al 0.33 -1.87 -0.89", "Al 0.46 -1.70 1.73", "O 1.44 -0.66 -1.88"]}, "Bader_charges_and_volumes_in_r²SCAN": "C -1.84 e and 12.7 Å³; O -1.41 e and 8.9 Å³; the perfect host's Al +2.60 e and 3.1 Å³; the perfect host's O -1.73 e and 12.1 Å³", "elastic_dipole_eV": {"r²SCAN": [37.0, 30.9, 6.2, 8.3, 4.8, 0.2], "HSE06": [37.0, 31.1, 6.6, 8.4, 4.7, 0.4], "PBEsol": [34.0, 28.8, 5.0, 8.3, 4.6, 0.6]}, "relaxation_volume_Å3": {"r²SCAN": 15.1, "HSE06": 15.1, "PBEsol": 14.6}, "relaxation_volume_with_the_Fermi_level_at_the_conduction_band_Å3": {"r²SCAN": -0.8, "HSE06": -1.3, "PBEsol": -1.3}}, "saddle": {"charge": -2, "net_spin_μB": 0, "structure_in_r²SCAN": {"point_group_within_0.1_Å": "1", "in_words": "One C has 1 O at 1.45 Å and 3 Al at 1.84 to 1.93 Å, and lies 0.54 Å from a site of O, which in the perfect crystal has 4 neighbours at a mean 1.91 Å. One O lies between the sites, with 1 C at 1.45 Å and 2 Al at 1.75 to 1.81 Å. The host's other largest moves are Al by 0.48 Å, O by 0.46 Å and O by 0.34 Å.", "nearest_atoms_Å": ["O -0.31 -0.58 -0.29", "C 0.31 0.58 0.29", "Al 1.18 -1.47 -0.52", "Al -1.27 -0.09 1.17", "Al 1.36 1.35 -1.01", "Al 1.09 1.41 1.75", "O -0.37 -1.70 -2.17", "Al -0.93 2.35 -0.30", "O 0.59 2.88 0.43"]}, "Bader_charges_and_volumes_in_r²SCAN": "C -1.78 e and 11.9 Å³; O -1.48 e and 9.5 Å³", "elastic_dipole_eV": {"r²SCAN": [36.2, 35.0, 19.3, 8.7, -1.1, 8.2], "HSE06": [36.1, 34.7, 19.4, 8.5, -1.3, 8.0], "PBEsol": [34.6, 33.3, 16.9, 8.2, -1.4, 7.5]}, "relaxation_volume_Å3": {"r²SCAN": 18.7, "HSE06": 18.5, "PBEsol": 18.5}, "relaxation_volume_with_the_Fermi_level_at_the_conduction_band_Å3": {"r²SCAN": 2.8, "HSE06": 2.1, "PBEsol": 2.6}}, "hop": {"largest_moves_between_its_ends": "O by (-2.0, 1.1, -1.7) Å", "barrier_eV": {"r²SCAN": 2.12, "HSE06": 2.09, "PBEsol": 1.98}, "migration_dipole_eV": {"r²SCAN": [2.2, 1.1, 13.1, 8.7, -1.1, 8.2], "HSE06": [2.1, 0.7, 12.8, 8.5, -1.3, 8.0], "PBEsol": [3.1, 1.9, 11.9, 8.2, -1.4, 7.5]}, "migration_volume_Å3": {"r²SCAN": 3.6, "HSE06": 3.4, "PBEsol": 3.9}, "slopes_of_the_barrier": {"meV_per_%_of_biaxial_strain": {"(0 0 1)": {"r²SCAN": 29, "HSE06": 35, "PBEsol": 10}}, "meV_per_%_of_strain_under_uniaxial_stress": {"[1 0 0]": {"r²SCAN": 19, "HSE06": 19, "PBEsol": 9}, "[0 1 0]": {"r²SCAN": 99, "HSE06": 101, "PBEsol": 87}, "[1 1 0]": {"r²SCAN": -87, "HSE06": -84, "PBEsol": -85}}}, "classical_rates_with_an_assumed_prefactor_of_1e13_per_s": {"at_400_°C": {"log10_of_hops_per_s": {"r²SCAN": -2.9, "HSE06": -2.6, "PBEsol": -1.9}, "factor_at_1_GPa_of_pressure": {"r²SCAN": 0.68, "HSE06": 0.69, "PBEsol": 0.66}, "range_of_the_methods_in_decades": 1.0}, "at_1000_°C": {"log10_of_hops_per_s": {"r²SCAN": 4.6, "HSE06": 4.7, "PBEsol": 5.1}, "factor_at_1_GPa_of_pressure": {"r²SCAN": 0.82, "HSE06": 0.82, "PBEsol": 0.8}, "range_of_the_methods_in_decades": 0.5}}}, "agreement_of_the_methods": "Each of the defect's volumes and slopes has 3 methods. Of the 9 that aren't close to zero, they agree on every sign, and their range is a median 14% of the largest size.", "series_in_r²SCAN": {"hydrostatic_pressure": {"volume_change_%": [-1.5, 0.0, 1.5], "pressure_GPa": [3.96, 0.0, -3.71], "lowest_form": {"mean_distance_from_C_to_its_1_nearest_O_Å": [1.513, 1.515, 1.516]}, "saddle": {"mean_distance_from_C_to_its_1_nearest_O_Å": [1.44, 1.445, 1.45]}, "barrier_eV": [2.211, 2.12, 2.039]}, "biaxial_strain_on_(0 0 1)": {"strain_%": [-2.0, -1.0, 0.0, 1.0, 2.0], "stress_GPa": [-12.97, -6.27, 0.0, 5.85, 11.31], "volume_change_per_unit_strain": 1.53, "lowest_form": {"mean_distance_from_C_to_its_1_nearest_O_Å": [1.518, 1.514, 1.515, 1.516, 1.516]}, "saddle": {"mean_distance_from_C_to_its_1_nearest_O_Å": [1.434, 1.439, 1.445, 1.453, 1.463]}, "barrier_eV": [2.09, 2.095, 2.12, 2.149, 2.163]}, "uniaxial_stress_along_[1 0 0]_unless_another_is_named": {"strain_%": [-1.0, 0.0, 1.0], "stress_GPa": [-4.31, 0.0, 4.23], "volume_change_per_unit_strain": 0.54, "lowest_form": {"direction": ["[1 1 0]", null, "[1 0 0]"], "mean_distance_from_C_to_its_1_nearest_O_Å": [1.514, 1.515, 1.515]}, "saddle": {"direction": ["[0 1 0]", null, "[1 1 0]"], "mean_distance_from_C_to_its_1_nearest_O_Å": [1.442, 1.445, 1.449]}, "barrier_eV": [2.033, 2.12, 2.06]}}, "run_times": ["r²SCAN relaxation and search for lower states of the perfect supercell, in the DFT code (190 atoms): 118 s on 8 vCPUs (AMD EPYC).", "r²SCAN relaxation and search for lower states, in the DFT code (191 atoms): 99 s on 8 vCPUs (AMD EPYC).", "r²SCAN relaxations and searches for lower states under strain of the perfect supercell, in the DFT code, 5 runs (190 atoms): 191 to 291 s each on 8 vCPUs (AMD EPYC).", "r²SCAN relaxations and searches for lower states under strain, in the DFT code (191 atoms): 671 s on 8 vCPUs (AMD EPYC).", "r²SCAN saddle search and search for lower states, in the DFT code (191 atoms): 392 s on 8 vCPUs (AMD EPYC).", "r²SCAN saddle searches and searches for lower states under strain, in the DFT code (191 atoms): 1,411 s on 8 vCPUs (AMD EPYC).", "HSE06 relaxation and search for lower states of the perfect supercell, in the DFT code (190 atoms): 35 s on one H200.", "HSE06 relaxation and search for lower states, in the DFT code (191 atoms): 26 s on one H200.", "HSE06 saddle search and search for lower states, in the DFT code (191 atoms): 34 s on one H200.", "PBEsol relaxation and search for lower states of the perfect supercell, in the DFT code (190 atoms): 55 s on 8 vCPUs (AMD EPYC).", "PBEsol relaxation and search for lower states, in the DFT code (191 atoms): 64 s on 8 vCPUs (AMD EPYC).", "PBEsol saddle search and search for lower states, in the DFT code (191 atoms): 107 s on 8 vCPUs (AMD EPYC)."]}